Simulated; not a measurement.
{"formula": "YCuW2O8", "space_group": "P-1", "property": "dielectric response", "method": {"name": "r²SCAN perturbation theory, at 0 K", "program": "dft"}, "notes": ["In our tests on crystals that have gaps under 1.5 eV and no Pb or Bi, the electronic permittivity was up to 40% off.", "Our six compounds of Cu had electronic permittivities 15 to 38% too high.", "The indices and the reflectance, at normal incidence, hold well below the gap and above the vibrations, and the polarisability is by Clausius and Mossotti's relation. A single permittivity is a mean over directions, and the single index and the reflectance follow from the mean electronic permittivity. The principal indices are listed lowest first, and the birefringence is their spread.", "Tensors have x along a and y in the plane of a and b, and a Born tensor is that of the atom at its site's listed position, with a row for each direction of the field. An element's sites are numbered in the structure's order.", "The listed frequencies are harmonic, at Γ and transverse, with each degenerate set given once. Stability away from Γ wasn't calculated.", "The values leave out spin–orbit coupling.", "The remaining notes are on the crystal's structure and ground state.", "A real form can lie above another if it is made at high pressure or temperature. DFT can also misrank two forms, as r²SCAN puts rutile above anatase, and hcp Co above bcc.", "r²SCAN binds monovalent Cu in oxides too weakly against divalent Cu and the metal, by about 0.1 eV for each Cu atom in our test against measurement. So it makes Cu₂O unstable against CuO and Cu, though the real one is stable.", "r²SCAN puts Cu's and Ag's filled d levels too high, so such a compound's gap is typically 0.8 to 1.5 eV too narrow, and can close."], "caution": "Some of these results are doubtful; see the notes after them.", "structure": {"cell": {"a": 4.999, "b": 6.013, "c": 6.038, "alpha": 109.62, "beta": 91.91, "gamma": 113.13}, "sites": [["Y", "1a", 0, 0, 0], ["Cu", "1f", 0.5, 0, 0.5], ["W", "2i", 0.2439, 0.4799, 0.6714], ["O", "2i", 0.007, 0.255, 0.7868], ["O", "2i", 0.0323, 0.6935, 0.6685], ["O", "2i", 0.457, 0.2958, 0.5242], ["O", "2i", 0.4906, 0.2662, 0.0717]], "relaxed_in": "r²SCAN", "starting_structure": "a calculated one from the Materials Project"}, "values": {"static_permittivity": 17.2, "electronic_permittivity": 5.06, "ionic_permittivity": 12.1, "refractive_index": 2.25, "principal_refractive_indices": [2.049, 2.286, 2.398], "birefringence": 0.349, "reflectance_below_the_gap": 0.148, "electronic_polarisability_Å3_per_formula_unit": 21.2, "static_permittivity_tensor": [[21.1, 3.2, 1.7], [3.2, 14.3, 2.5], [1.7, 2.5, 16.1]], "electronic_permittivity_tensor": [[5.53, -0.26, -0.06], [-0.26, 5.25, 0.45], [-0.06, 0.45, 4.39]], "born_charges_e": [{"site": "Y", "mean": 4.83, "tensor": [[4.0, 0.7, -0.82], [0.37, 5.58, 0.32], [0.74, 0.63, 4.91]]}, {"site": "Cu", "mean": 0.75, "tensor": [[0.78, 0.69, 0.17], [0.33, 0.8, 0.15], [0.2, -0.12, 0.68]]}, {"site": "W", "mean": 5.79, "tensor": [[6.67, 0.15, 0.09], [-0.22, 5.32, 0.29], [-0.2, -0.07, 5.38]]}, {"site": "O1", "mean": -2.05, "tensor": [[-1.4, -1.0, 0.38], [-0.46, -3.17, 1.09], [0.17, 1.34, -1.58]]}, {"site": "O2", "mean": -2.53, "tensor": [[-3.16, 1.18, -0.52], [1.23, -1.93, -0.37], [-0.12, -0.32, -2.51]]}, {"site": "O3", "mean": -1.81, "tensor": [[-2.63, -0.09, 1.1], [0.11, -1.42, -0.03], [0.84, 0.17, -1.38]]}, {"site": "O4", "mean": -2.19, "tensor": [[-1.87, -0.93, -0.74], [-1.01, -1.99, -1.21], [-1.16, -1.37, -2.7]]}], "infrared_active_frequencies_cm-1": [46, 94, 99, 162, 173, 210, 225, 248, 274, 298, 332, 400, 421, 453, 571, 758, 794, 873], "permittivity_that_each_adds": [1.85, 1.51, 0.17, 1.63, 1.04, 0.49, 0.74, 0.51, 0.25, 1.06, 0.4, 0.09, 0.57, 0.34, 0.67, 0.22, 0.47, 0.08], "other_optical_frequencies_cm-1": [109, 140, 152, 224, 227, 255, 308, 343, 384, 477, 543, 663, 790, 798, 912], "highest_polar_longitudinal_frequency_cm-1": 917}, "ground_state": {"method": "r²SCAN", "program": "dft", "energy_above_hull_meV_per_atom": 21, "magnetic_order": "none"}, "notes_on_the_results": {"notes": ["The k-mesh may be coarse for the vibrations. It wasn't refined further, since a small error in their forces would change the static permittivity by under 4%.", "Of the 12.1 that the ions add to the mean permittivity, 1.85 comes from the vibration at 46 cm⁻¹ (kinetic energy 87% Cu), 1.63 from that at 162 cm⁻¹ (66% Y and 22% O) and 1.51 from that at 94 cm⁻¹ (59% Y, 28% O and 11% W). The polar vibrations' mean frequency, weighted by what each adds and taken over inverse squares, is 100 cm⁻¹.", "The lowest optical vibration's kinetic energy is 87% Cu, and the highest one's 97% O.", "The structure's symmetry forbids piezoelectricity.", "The remaining notes are on the crystal's structure and ground state.", "Another structure of this formula, a measured one (COD 2002699) in space group P2/c, lies 6 meV per atom below the crystal."], "on_the_method": {"known_error": "In our tests against measurements, in r²SCAN, electronic permittivities over 5, in transition metals' compounds, were typically 16% too high (12 crystals), and static ones under 20 in those compounds were 13% off (10, mostly measured at room temperature)."}}, "run_times": {"this_property": ["r²SCAN DFPT Γ-point phonons, permittivity and Born charges with their ground state (12 atoms, 120 k-points, further k-points of its own for the field's response): 53 s on 16 vCPUs (AMD EPYC)."]}}